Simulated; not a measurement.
{"formula": "Y3Ir2PdIn2Sn", "space_group": "Amm2", "property": "plasma frequency and Fermi velocity", "method": {"name": "r²SCAN", "program": "The DFT code and BoltzTraP2 26.3.1", "known_error": "In our tests on 28 metals, its plasma frequencies missed the measured ones by 13% in the median and were mostly too high, most of all in the magnets Fe and FeSn, at 1.7 and 2.6 times the measured."}, "notes": ["BoltzTraP2 interpolated the bands from 3488 irreducible k-points. The sums over the Fermi surface are at 300 K, without spin–orbit coupling. The plasma frequency is Drude's, unscreened. All electrons are taken to have one mean free path λ, which isn't calculated. Correlations that make electrons heavier are left out."], "structure": {"cell": {"a": 3.872, "b": 13.085, "c": 7.558}, "sites": [["Y", "2a", 0, 0, 0], ["Y", "4d", 0, 0.206, 0.3831], ["Ir", "4e", 0.5, 0.1646, 0.0916], ["Pd", "2a", 0, 0, 0.585], ["In", "4e", 0.5, 0.1303, 0.719], ["Sn", "2b", 0.5, 0, 0.3298]], "relaxed_in": "r²SCAN", "starting_structure": "a calculated one from the Open Quantum Materials Database"}, "values": {"plasma_frequency_eV": 3.78, "rms_fermi_velocity_1e5_m_per_s": 4.05, "resistivity_times_mean_free_path_1e-16_ohm_m2": 15.7, "lowest_plasma_frequency_eV": 3.09, "highest_plasma_frequency_eV": 4.86, "resistivity_times_mean_free_path_along_best_axis_1e-16_ohm_m2": 10.8, "resistivity_times_mean_free_path_along_worst_axis_1e-16_ohm_m2": 21.5}, "ground_state": {"method": "r²SCAN", "program": "dft", "energy_above_hull_meV_per_atom": 8, "magnetic_order": "none"}, "notes_on_the_results": {"notes": ["The plasma frequency is 4.86 eV along a, 3.13 along b and 3.09 along c, with a root mean square of 3.78. On their own k-mesh, these sums have 0.71 states per eV and atom at the Fermi level.", "The resistivity times λ is 10.8 × 10⁻¹⁶ Ω m² along a, 19.2 along b and 21.5 along c, with a harmonic mean of 15.7."]}, "run_times": {"this_property": ["r²SCAN single point with band energies (9 atoms, 210 k-points, bands at 81 k-points): 31 s on 4 vCPUs (AMD EPYC).", "r²SCAN single point with band energies, 10 runs (9 atoms, 210 k-points): from 21 s (bands at 195 k-points) to 57 s (bands at 1,276 k-points) on 16 vCPUs (AMD EPYC), summing to 6.2 min.", "BoltzTraP2, band interpolation and Boltzmann transport, 4 runs (9 atoms, 6 bands): from 5 s (81 irreducible k-points) to 13 s (1,276 irreducible k-points) on 4 vCPUs (AMD EPYC), summing to 30 s.", "BoltzTraP2, band interpolation and Boltzmann transport (9 atoms, 6 bands, 3,488 irreducible k-points): 49 s on 32 vCPUs (AMD EPYC).", "Together these used 2.2 vCPU-hours."]}}